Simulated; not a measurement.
{"formula": "CdZn2O3", "space_group": "Cc", "property": "lattice thermal conductivity", "of": {"temperature_K": 300}, "method": {"name": "the phonons' Boltzmann equation with three-phonon, four-phonon and isotope scattering, and wave-like tunnelling between branches, on forces from r²SCAN", "program": "The DFT code, phono3py 4.13 and FourPhonon 1.3, with our own scripts for the force constants", "known_error": "In our test of r²SCAN near 300 K on 44 crystals that are bonded in three dimensions, it lay typically 13% above single crystals' measured values and 50% above polycrystals', and one in ten was off by a factor of 2."}, "notes": ["Cd and Zn are ordered here on sites with like surroundings, over which a real sample may mix them at random. The conductivity is the ordered model's. Scattering by disorder is left out, so the disordered alloy's may be several times lower, above all where it mixes unlike masses.", "The conductivity is a mean over directions, for the perfect lattice as it is at 0 K, whether or not that survives to this temperature.", "The force constants were fitted to the forces in 142 randomly displaced supercells, with Born charges found by perturbation theory with r²SCAN.", "The strongest bonds set the cubic forces' share, which says little of a loosely held atom.", "The carriers' medians are weighted by the heat that each mode carries, and that of the free path needn't be the product of the other two. These medians follow whichever modes still carry the heat, so more scattering can raise them.", "Branches are counted from the lowest at each wavevector.", "The phonons' mesh has 810 wavevectors, and a listed mode's share of the heat is that of all its equivalent wavevectors together. The modes nearest Γ also stand for the longer waves that the mesh misses, so their shares, and those of the lowest frequencies, depend on the mesh.", "Tunnelling between branches is in the conductivity, and is left out of the shares of the heat and of the medians.", "The grains' walls are taken to scatter every phonon. The values by axis within one grain have the bulk crystal's tunnelling.", "An element's sites are numbered in the order in which the structure lists them.", "Wavevectors q are in the reciprocal axes of the conventional cell. After ≡ comes the shortest equivalent one.", "The remaining notes are on the crystal's structure and ground state.", "The gap of an oxide of Zn, Cd, In or tetravalent Sn in r²SCAN is often half the real one."], "structure": {"cell": {"a": 5.761, "b": 10.081, "c": 5.713, "beta": 108.58}, "sites": [["Cd", "4a", 0, 0.0876, 0], ["Zn", "4a", 0.0004, 0.4176, 0.0068], ["Zn", "4a", 0.0017, 0.2558, 0.508], ["O", "4a", 0.0987, 0.4189, 0.3716], ["O", "4a", 0.1405, 0.2671, 0.8741], ["O", "4a", 0.1429, 0.0986, 0.403]], "relaxed_in": "r²SCAN", "starting_structure": "a calculated one from the Alexandria database"}, "values": {"conductivity_W_per_m_K": 10, "conductivity_by_axis_W_per_m_K": {"a": 11, "b": 9.2, "c": 11}, "principal_conductivities_W_per_m_K": [9.2, 10, 11], "isotopically_pure_conductivity_W_per_m_K": 11, "conductivity_in_100_nm_grains_W_per_m_K": 6.1, "conductivity_by_axis_within_one_100_nm_grain_W_per_m_K": {"a": 6.4, "b": 5.4, "c": 6.4}, "frequency_below_which_heat_is_carried_in_100_nm_grains_cm-1": {"50%": 68, "90%": 175}, "percent_of_heat_by_the_lowest_three_branches_in_100_nm_grains": 51, "lattice_thermal_diffusivity_mm2_per_s": 3.9, "isochoric_heat_capacity_MJ_per_m3_K": 2.59, "heat_carriers": {"median_free_path_nm": 57, "median_speed_km_per_s": 2.4, "median_lifetime_ps": 24, "percent_of_heat_capacity_that_carries_half_the_heat": 1.1}, "frequency_below_which_heat_is_carried_cm-1": {"50%": 50, "90%": 150}, "percent_of_heat_by_frequency_cm-1": {"0 to 40": 30, "40 to 60": 32, "60 to 80": 11, "80 to 100": 5, "100 to 120": 5, "120 to 140": 5, "140 to 160": 3, "160 to 180": 3, "180 to 200": 2, "over 200": 3}, "percent_of_heat_by_branch": {"1": 18, "2": 29, "3": 21, "4": 4, "5": 3, "6": 2, "7 to 36": 22}, "modes_that_carry_the_most_heat": [{"branch": 3, "at": "q = (1/9, 0, 0)", "equivalent_wavevectors": 2, "frequency_cm-1": 40, "speed_km_per_s": 5.8, "lifetime_ps": 82, "percent_of_heat": 3.3}, {"branch": 3, "at": "q = (0, 0, 1/9)", "equivalent_wavevectors": 2, "frequency_cm-1": 39, "speed_km_per_s": 5.5, "lifetime_ps": 80, "percent_of_heat": 2.9}, {"branch": 3, "at": "q = (1/9, 1/5, 0)", "equivalent_wavevectors": 4, "frequency_cm-1": 50, "speed_km_per_s": 5.2, "lifetime_ps": 49, "percent_of_heat": 2.7}, {"branch": 3, "at": "q = (0, 1/5, 0)", "equivalent_wavevectors": 2, "frequency_cm-1": 35, "speed_km_per_s": 5.2, "lifetime_ps": 76, "percent_of_heat": 2.6}, {"branch": 2, "at": "q = (0, 1/5, 0)", "equivalent_wavevectors": 2, "frequency_cm-1": 22, "speed_km_per_s": 3.3, "lifetime_ps": 150, "percent_of_heat": 2.0}, {"branch": 3, "at": "q = (1/9, 1/5, −1/9)", "equivalent_wavevectors": 4, "frequency_cm-1": 59, "speed_km_per_s": 5.3, "lifetime_ps": 34, "percent_of_heat": 1.9}, {"branch": 2, "at": "q = (1/9, 1/5, 0)", "equivalent_wavevectors": 4, "frequency_cm-1": 26, "speed_km_per_s": 3.4, "lifetime_ps": 78, "percent_of_heat": 1.9}, {"branch": 3, "at": "q = (0, 1/5, 1/9)", "equivalent_wavevectors": 4, "frequency_cm-1": 49, "speed_km_per_s": 4.9, "lifetime_ps": 36, "percent_of_heat": 1.8}], "heat_capacity_weighted_anharmonic_linewidth_percent_of_frequency": 1.0, "cubic_forces_at_classical_thermal_displacements_percent_of_harmonic": 22, "four_phonon_percent_of_heat_carrying_phonons_scattering": 11, "tunnelling_percent_of_conductivity": 2}, "ground_state": {"method": "r²SCAN", "program": "dft", "energy_above_hull_meV_per_atom": 47, "magnetic_order": "none"}, "notes_on_the_results": {"notes": ["The direction of the lowest principal value lies along b.", "The conductivity would be 13% higher without four-phonon scattering, and 2% lower in the relaxation-time approximation.", "Our own correction for the longest sound waves, which phono3py's mesh samples poorly, gives 12% of the conductivity.", "Tunnelling isn't calculated again for the mean values without four-phonon scattering, with one isotope of each element and in grains, but is held at 0.21 W/(m K).", "By the fitted force constants, the lowest optical mode at Γ is 62 cm⁻¹, moving the atoms mostly along a, with 67% of its kinetic energy on Cd, 22% on Zn (14% on Zn2) and 11% on O; and the lowest mode of the waves that double the cell, at the zone-boundary point q = (1, 0, 0) ≡ (0, 1, 0), is 46 cm⁻¹, with 70% of its kinetic energy on Cd, 18% on Zn (15% on Zn1) and 12% on O.", "A separate calculation of its harmonic spectrum, by frozen waves, found no imaginary mode at its own wavevectors."]}, "run_times": {"this_property": ["Drawing of randomly displaced supercells: 2 s on 4 vCPUs (AMD EPYC).", "r²SCAN single point, 104 runs: from 9 s (36 atoms, 18 k-points) to 25 s (60 atoms, 12 k-points) on 16 vCPUs (AMD EPYC), summing to 25 min.", "r²SCAN single point, 42 runs: from 18 s (36 atoms, 9 k-points) to 35 s (48 atoms, 2×2×2 k-mesh) on 4 vCPUs (AMD EPYC), summing to 18 min.", "r²SCAN DFPT permittivity and Born charges with their ground state (12 atoms, 294 k-points, further k-points of its own for the field's response): 21 min on 4 vCPUs (Intel Xeon Platinum 8259CL).", "phono3py and FourPhonon, phonon Boltzmann transport with three-phonon scattering and randomly sampled four-phonon processes, after a fit of force constants to given forces (12 atoms, 810 three-phonon q-points): 9.8 min on 16 vCPUs (AMD EPYC).", "Together these used 12 vCPU-hours."]}}